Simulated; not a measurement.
{"series": "Ions by the loss of L from SnH2L (L neutral), in the gas", "what_changes": "the ligand L", "about": "These values are gathered from the members' own records, and the series may have further members that aren't given here. A pair of members is compared in the methods that have both. The methods disagree on it if two put it in opposite orders, each by more than any stated margin, and it's otherwise too close to tell if one is within that margin. Signs are counted likewise. A percentage is null where the mean size is within the margin. Agreement between methods doesn't show that they're right.", "quantities": [{"quantity": "the threshold at 0 K of dissociative ionisation, in eV", "methods_and_checks": ["A threshold is the least energy that an electron has to bring for the parts at rest, with no barrier or resonance calculated, and a negative one means that the step gives out energy. Single points in PySCF, in a triple-zeta basis with diffuse functions (quadruple zeta for CCSD(T)), on ωB97X-D3(BJ) structures, with a shared spin–orbit shift and, unless the value is vertical, zero-point energy. A member may never have been made. Each ion has the lowest form that any start reached. Other isomers weren't searched for, and may lie lower. The check that follows covers only the members that are marked as within it. On 16 measured thresholds of dissociative ionisation (of halomethanes, three hydrides and three carbonyls), ωB97M-V is off by a mean of 0.25 eV (2.1%), which passes the limit of 3% that was set beforehand, as do its trends."], "members": [{"member": "e⁻ + SnH2(C2H4) → SnH2⁺ (as loosely held pieces) + C2H4 + 2 e⁻ (L = C2H4, ethylene)", "note": "SnH2⁺ has 2 stretched or broken Sn–H bonds (2.47 Å) and 1 new H–H contact at a bonding distance (0.76 Å). Without the long bonds, its pieces are Sn (Hirshfeld charge +0.86) and H2 (Hirshfeld charge +0.14). So this value isn't comparable with an intact ion's.", "ωB97M-V": 8.23, "PBE0-D3(BJ)": 8.39, "r²SCAN-D4": 8.5, "B2GP-PLYP-D3(BJ)": 8.19, "CCSD(T)": 8.25}, {"member": "e⁻ + SnH2(CO) → SnH2⁺ (as loosely held pieces) + CO + 2 e⁻ (L = CO, carbonyl)", "note": "SnH2⁺ has 2 stretched or broken Sn–H bonds (2.47 Å) and 1 new H–H contact at a bonding distance (0.76 Å). Without the long bonds, its pieces are Sn (Hirshfeld charge +0.86) and H2 (Hirshfeld charge +0.14). So this value isn't comparable with an intact ion's.", "ωB97M-V": 8.1, "PBE0-D3(BJ)": 8.29, "r²SCAN-D4": 8.44, "B2GP-PLYP-D3(BJ)": 8.07, "CCSD(T)": 8.13}, {"member": "e⁻ + SnH2(PH3) → SnH2⁺ (as loosely held pieces) + PH3 + 2 e⁻ (L = PH3, phosphine)", "note": "SnH2⁺ has 2 stretched or broken Sn–H bonds (2.47 Å) and 1 new H–H contact at a bonding distance (0.76 Å). Without the long bonds, its pieces are Sn (Hirshfeld charge +0.86) and H2 (Hirshfeld charge +0.14). So this value isn't comparable with an intact ion's.", "ωB97M-V": 8.28, "PBE0-D3(BJ)": 8.47, "r²SCAN-D4": 8.55, "B2GP-PLYP-D3(BJ)": 8.3, "CCSD(T)": 8.32}, {"member": "e⁻ + SnH2(PMe3) → SnH2⁺ (as loosely held pieces) + PMe3 + 2 e⁻ (L = PMe3, trimethylphosphine)", "note": "SnH2⁺ has 2 stretched or broken Sn–H bonds (2.47 Å) and 1 new H–H contact at a bonding distance (0.76 Å). Without the long bonds, its pieces are Sn (Hirshfeld charge +0.86) and H2 (Hirshfeld charge +0.14). So this value isn't comparable with an intact ion's.", "ωB97M-V": 8.84, "PBE0-D3(BJ)": 9.06, "r²SCAN-D4": 9.14, "B2GP-PLYP-D3(BJ)": 8.89, "CCSD(T)": 8.9}, {"member": "e⁻ + SnH2(AsH3) → SnH2⁺ (as loosely held pieces) + AsH3 + 2 e⁻ (L = AsH3, arsine)", "note": "SnH2⁺ has 2 stretched or broken Sn–H bonds (2.47 Å) and 1 new H–H contact at a bonding distance (0.76 Å). Without the long bonds, its pieces are Sn (Hirshfeld charge +0.86) and H2 (Hirshfeld charge +0.14). So this value isn't comparable with an intact ion's.", "ωB97M-V": 8.17, "PBE0-D3(BJ)": 8.34, "r²SCAN-D4": 8.4, "B2GP-PLYP-D3(BJ)": 8.2, "CCSD(T)": 8.21}, {"member": "e⁻ + SnH2(NH3) → SnH2⁺ (as loosely held pieces) + NH3 + 2 e⁻ (L = NH3, ammine)", "note": "SnH2⁺ has 2 stretched or broken Sn–H bonds (2.47 Å) and 1 new H–H contact at a bonding distance (0.76 Å). Without the long bonds, its pieces are Sn (Hirshfeld charge +0.86) and H2 (Hirshfeld charge +0.14). So this value isn't comparable with an intact ion's.", "ωB97M-V": 8.51, "PBE0-D3(BJ)": 8.6, "r²SCAN-D4": 8.7, "B2GP-PLYP-D3(BJ)": 8.43, "CCSD(T)": 8.53}, {"member": "e⁻ + SnH2(NHMe2) → SnH2⁺ (as loosely held pieces) + HNMe2 + 2 e⁻ (L = NHMe2, dimethylamine)", "note": "SnH2⁺ has 2 stretched or broken Sn–H bonds (2.47 Å) and 1 new H–H contact at a bonding distance (0.76 Å). Without the long bonds, its pieces are Sn (Hirshfeld charge +0.86) and H2 (Hirshfeld charge +0.14). So this value isn't comparable with an intact ion's.", "ωB97M-V": 8.74, "PBE0-D3(BJ)": 8.82, "r²SCAN-D4": 8.93, "B2GP-PLYP-D3(BJ)": 8.71, "CCSD(T)": 8.82}, {"member": "e⁻ + SnH2(NMe3) → SnH2⁺ (as loosely held pieces) + NMe3 + 2 e⁻ (L = NMe3, trimethylamine)", "note": "SnH2⁺ has 2 stretched or broken Sn–H bonds (2.47 Å) and 1 new H–H contact at a bonding distance (0.76 Å). Without the long bonds, its pieces are Sn (Hirshfeld charge +0.86) and H2 (Hirshfeld charge +0.14). So this value isn't comparable with an intact ion's.", "ωB97M-V": 8.74, "PBE0-D3(BJ)": 8.79, "r²SCAN-D4": 8.9, "B2GP-PLYP-D3(BJ)": 8.73, "CCSD(T)": 8.84}, {"member": "e⁻ + SnH2(py) → SnH2⁺ (as loosely held pieces) + pyridine + 2 e⁻ (L = py, pyridine)", "note": "SnH2⁺ has 2 stretched or broken Sn–H bonds (2.47 Å) and 1 new H–H contact at a bonding distance (0.76 Å). Without the long bonds, its pieces are Sn (Hirshfeld charge +0.86) and H2 (Hirshfeld charge +0.14). So this value isn't comparable with an intact ion's.", "ωB97M-V": 8.62, "PBE0-D3(BJ)": 8.7, "r²SCAN-D4": 8.82, "B2GP-PLYP-D3(BJ)": 8.61, "CCSD(T)": 8.7}, {"member": "e⁻ + SnH2(NCMe) → SnH2⁺ (as loosely held pieces) + MeCN + 2 e⁻ (L = NCMe, acetonitrile)", "note": "SnH2⁺ has 2 stretched or broken Sn–H bonds (2.47 Å) and 1 new H–H contact at a bonding distance (0.76 Å). Without the long bonds, its pieces are Sn (Hirshfeld charge +0.86) and H2 (Hirshfeld charge +0.14). So this value isn't comparable with an intact ion's.", "ωB97M-V": 8.3, "PBE0-D3(BJ)": 8.38, "r²SCAN-D4": 8.5, "B2GP-PLYP-D3(BJ)": 8.25, "CCSD(T)": 8.32}, {"member": "e⁻ + SnH2(OH2) → SnH2⁺ (as loosely held pieces) + H2O + 2 e⁻ (L = OH2, aqua)", "note": "SnH2⁺ has 2 stretched or broken Sn–H bonds (2.47 Å) and 1 new H–H contact at a bonding distance (0.76 Å). Without the long bonds, its pieces are Sn (Hirshfeld charge +0.86) and H2 (Hirshfeld charge +0.14). So this value isn't comparable with an intact ion's.", "ωB97M-V": 8.2, "PBE0-D3(BJ)": 8.24, "r²SCAN-D4": 8.36, "B2GP-PLYP-D3(BJ)": 8.08, "CCSD(T)": 8.19}, {"member": "e⁻ + SnH2(OMe2) → SnH2⁺ (as loosely held pieces) + Me2O + 2 e⁻ (L = OMe2, dimethyl ether)", "note": "SnH2⁺ has 2 stretched or broken Sn–H bonds (2.47 Å) and 1 new H–H contact at a bonding distance (0.76 Å). Without the long bonds, its pieces are Sn (Hirshfeld charge +0.86) and H2 (Hirshfeld charge +0.14). So this value isn't comparable with an intact ion's.", "ωB97M-V": 8.36, "PBE0-D3(BJ)": 8.37, "r²SCAN-D4": 8.5, "B2GP-PLYP-D3(BJ)": 8.3, "CCSD(T)": 8.41}, {"member": "e⁻ + SnH2(thf) → SnH2⁺ (as loosely held pieces) + THF + 2 e⁻ (L = thf, tetrahydrofuran)", "note": "SnH2⁺ has 2 stretched or broken Sn–H bonds (2.47 Å) and 1 new H–H contact at a bonding distance (0.76 Å). Without the long bonds, its pieces are Sn (Hirshfeld charge +0.86) and H2 (Hirshfeld charge +0.14). So this value isn't comparable with an intact ion's.", "ωB97M-V": 8.43, "PBE0-D3(BJ)": 8.44, "r²SCAN-D4": 8.57, "B2GP-PLYP-D3(BJ)": 8.38, "CCSD(T)": 8.49}], "agreement": {"margin": 0.05, "all methods": {"on_each_member's_sign": {"agree": 13, "disagree": 0}, "on_each_pair's_order": {"agree": 61, "disagree": 2, "too_close_to_tell": 15}}, "PBE0-D3(BJ) against ωB97M-V": {"on_each_member's_sign": {"agree": 13, "disagree": 0}, "on_each_pair's_order": {"agree": 62, "disagree": 1, "too_close_to_tell": 15}, "mean_difference": 0.105, "mean_absolute_difference_as_percent_of_the_mean_size": 1.3, "mean_absolute_difference_in_changes_between_members_as_percent_of_their_mean_size": 29.3}, "r²SCAN-D4 against ωB97M-V": {"on_each_member's_sign": {"agree": 13, "disagree": 0}, "on_each_pair's_order": {"agree": 66, "disagree": 1, "too_close_to_tell": 11}, "mean_difference": 0.215, "mean_absolute_difference_as_percent_of_the_mean_size": 2.5, "mean_absolute_difference_in_changes_between_members_as_percent_of_their_mean_size": 25.5}, "B2GP-PLYP-D3(BJ) against ωB97M-V": {"on_each_member's_sign": {"agree": 13, "disagree": 0}, "on_each_pair's_order": {"agree": 67, "disagree": 0, "too_close_to_tell": 11}, "mean_difference": -0.0292, "mean_absolute_difference_as_percent_of_the_mean_size": 0.5, "mean_absolute_difference_in_changes_between_members_as_percent_of_their_mean_size": 18.7}, "CCSD(T) against ωB97M-V": {"on_each_member's_sign": {"agree": 13, "disagree": 0}, "on_each_pair's_order": {"agree": 71, "disagree": 0, "too_close_to_tell": 7}, "mean_difference": 0.0454, "mean_absolute_difference_as_percent_of_the_mean_size": 0.6, "mean_absolute_difference_in_changes_between_members_as_percent_of_their_mean_size": 12.4}}}, {"quantity": "the threshold at 0 K of dissociative attachment, with the electron on what remains, in eV", "methods_and_checks": ["A threshold is the least energy that an electron has to bring for the parts at rest, with no barrier or resonance calculated, and a negative one means that the step gives out energy. Single points in PySCF, in a triple-zeta basis with diffuse functions (quadruple zeta for CCSD(T)), on ωB97X-D3(BJ) structures, with a shared spin–orbit shift and, unless the value is vertical, zero-point energy. A member may never have been made. Each ion has the lowest form that any start reached. Other isomers weren't searched for, and may lie lower. Thresholds of attachment aren't checked against measurements."], "members": [{"member": "e⁻ + SnH2(C2H4) → SnH2⁻ + C2H4 (L = C2H4, ethylene)", "ωB97M-V": -0.63, "PBE0-D3(BJ)": -0.6, "r²SCAN-D4": -0.66, "B2GP-PLYP-D3(BJ)": -0.54, "CCSD(T)": -0.67}, {"member": "e⁻ + SnH2(CO) → SnH2⁻ + CO (L = CO, carbonyl)", "ωB97M-V": -0.75, "PBE0-D3(BJ)": -0.69, "r²SCAN-D4": -0.73, "B2GP-PLYP-D3(BJ)": -0.67, "CCSD(T)": -0.79}, {"member": "e⁻ + SnH2(PH3) → SnH2⁻ + PH3 (L = PH3, phosphine)", "ωB97M-V": -0.58, "PBE0-D3(BJ)": -0.51, "r²SCAN-D4": -0.61, "B2GP-PLYP-D3(BJ)": -0.44, "CCSD(T)": -0.6}, {"member": "e⁻ + SnH2(PMe3) → SnH2⁻ + PMe3 (L = PMe3, trimethylphosphine)", "ωB97M-V": -0.02, "PBE0-D3(BJ)": 0.07, "r²SCAN-D4": -0.02, "B2GP-PLYP-D3(BJ)": 0.16, "CCSD(T)": -0.02}, {"member": "e⁻ + SnH2(AsH3) → SnH2⁻ + AsH3 (L = AsH3, arsine)", "ωB97M-V": -0.68, "PBE0-D3(BJ)": -0.64, "r²SCAN-D4": -0.76, "B2GP-PLYP-D3(BJ)": -0.53, "CCSD(T)": -0.7}, {"member": "e⁻ + SnH2(NH3) → SnH2⁻ + NH3 (L = NH3, ammine)", "ωB97M-V": -0.34, "PBE0-D3(BJ)": -0.39, "r²SCAN-D4": -0.46, "B2GP-PLYP-D3(BJ)": -0.31, "CCSD(T)": -0.39}, {"member": "e⁻ + SnH2(NHMe2) → SnH2⁻ + HNMe2 (L = NHMe2, dimethylamine)", "ωB97M-V": -0.11, "PBE0-D3(BJ)": -0.17, "r²SCAN-D4": -0.23, "B2GP-PLYP-D3(BJ)": -0.03, "CCSD(T)": -0.1}, {"member": "e⁻ + SnH2(NMe3) → SnH2⁻ + NMe3 (L = NMe3, trimethylamine)", "ωB97M-V": -0.11, "PBE0-D3(BJ)": -0.2, "r²SCAN-D4": -0.26, "B2GP-PLYP-D3(BJ)": -0.01, "CCSD(T)": -0.08}, {"member": "e⁻ + SnH2(py) → SnH2⁻ + pyridine (L = py, pyridine)", "ωB97M-V": -0.23, "PBE0-D3(BJ)": -0.28, "r²SCAN-D4": -0.34, "B2GP-PLYP-D3(BJ)": -0.13, "CCSD(T)": -0.22}, {"member": "e⁻ + SnH2(NCMe) → SnH2⁻ + MeCN (L = NCMe, acetonitrile)", "ωB97M-V": -0.56, "PBE0-D3(BJ)": -0.6, "r²SCAN-D4": -0.66, "B2GP-PLYP-D3(BJ)": -0.49, "CCSD(T)": -0.6}, {"member": "e⁻ + SnH2(OH2) → SnH2⁻ + H2O (L = OH2, aqua)", "ωB97M-V": -0.65, "PBE0-D3(BJ)": -0.74, "r²SCAN-D4": -0.8, "B2GP-PLYP-D3(BJ)": -0.65, "CCSD(T)": -0.72}, {"member": "e⁻ + SnH2(OMe2) → SnH2⁻ + Me2O (L = OMe2, dimethyl ether)", "ωB97M-V": -0.49, "PBE0-D3(BJ)": -0.61, "r²SCAN-D4": -0.66, "B2GP-PLYP-D3(BJ)": -0.43, "CCSD(T)": -0.51}, {"member": "e⁻ + SnH2(thf) → SnH2⁻ + THF (L = thf, tetrahydrofuran)", "ωB97M-V": -0.42, "PBE0-D3(BJ)": -0.54, "r²SCAN-D4": -0.59, "B2GP-PLYP-D3(BJ)": -0.36, "CCSD(T)": -0.43}], "agreement": {"margin": 0.05, "all methods": {"on_each_member's_sign": {"agree": 10, "disagree": 0, "too_close_to_tell": 3}, "on_each_pair's_order": {"agree": 62, "disagree": 2, "too_close_to_tell": 14}}, "PBE0-D3(BJ) against ωB97M-V": {"on_each_member's_sign": {"agree": 12, "disagree": 0, "too_close_to_tell": 1}, "on_each_pair's_order": {"agree": 63, "disagree": 1, "too_close_to_tell": 14}, "mean_difference": -0.0254, "mean_absolute_difference_as_percent_of_the_mean_size": 16.3, "mean_absolute_difference_in_changes_between_members_as_percent_of_their_mean_size": 30.2}, "r²SCAN-D4 against ωB97M-V": {"on_each_member's_sign": {"agree": 12, "disagree": 0, "too_close_to_tell": 1}, "on_each_pair's_order": {"agree": 65, "disagree": 1, "too_close_to_tell": 12}, "mean_difference": -0.0931, "mean_absolute_difference_as_percent_of_the_mean_size": 22.4, "mean_absolute_difference_in_changes_between_members_as_percent_of_their_mean_size": 26.1}, "B2GP-PLYP-D3(BJ) against ωB97M-V": {"on_each_member's_sign": {"agree": 10, "disagree": 0, "too_close_to_tell": 3}, "on_each_pair's_order": {"agree": 67, "disagree": 0, "too_close_to_tell": 11}, "mean_difference": 0.0877, "mean_absolute_difference_as_percent_of_the_mean_size": 20.5, "mean_absolute_difference_in_changes_between_members_as_percent_of_their_mean_size": 19.5}, "CCSD(T) against ωB97M-V": {"on_each_member's_sign": {"agree": 12, "disagree": 0, "too_close_to_tell": 1}, "on_each_pair's_order": {"agree": 71, "disagree": 0, "too_close_to_tell": 7}, "mean_difference": -0.02, "mean_absolute_difference_as_percent_of_the_mean_size": 6.5, "mean_absolute_difference_in_changes_between_members_as_percent_of_their_mean_size": 11.4}}}]}